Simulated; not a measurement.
{"formula": "LaNiSi", "space_group": "P2_13", "property": "relaxed structure and formation energy", "method": {"name": "r²SCAN", "program": "dft", "known_error": "On alloys and other crystals with few anions or none in our tests, it missed measured formation enthalpies by 0.05 eV per atom and volumes by 1.5% on average. Its competing phases and elements may have used any of our builds. Put on one zero, their energies agreed within 0.13 meV per atom in nine of ten, but about one magnetic run in fifty ended in another state."}, "notes": ["A learned potential took the relaxation's first steps, and DFT finished it. No distortion of lower symmetry was looked for, except any that an order of spins or orbitals brings, so the crystal may be unstable against one.", "The hull is built from a list of measured and predicted phases of these elements, in the same method. Most of those were relaxed by a learned potential and then loosely by DFT, which in a few left the potential's cell as it was.", "In our tests the cohesive energies of 22 transition metals missed by 0.4 eV per atom on average, and a compound carries its elements' errors in proportion.", "The states at the Fermi level are averaged over about 0.1 eV.", "The formation energy is relative to double hcp La, ferromagnetic fcc Ni and diamond Si."], "values": {"formation_energy_eV_per_atom": -0.76, "energy_above_hull_meV_per_atom": 0, "cohesive_energy_eV_per_atom": 5.18, "band_gap_eV": 0.0, "states_at_fermi_level_per_eV_per_atom": 0.88, "unenhanced_sommerfeld_coefficient_mJ_per_K2_per_mol_of_atoms": 2.07, "density_g_per_cm3": 6.21, "volume_Å3_per_atom": 20.11, "magnetic_order": "none", "dimensions_of_bonding": 3, "is_polar": false, "nearest_neighbours_Å": {"Ni–Si": 2.25, "La–Ni": 3.01}, "neighbours": {"La": "4 Ni (1 at 3.01 and 3 at 3.17 Å), 7 Si (1 at 3.15, 3 at 3.22 and 3 at 3.53 Å) and 6 La at 3.82 Å [3 more Ni at 3.67 Å]", "Ni": "3 Si at 2.25 Å and 4 La (1 at 3.01 and 3 at 3.17 Å)", "Si": "3 Ni at 2.25 Å and 4 La (1 at 3.15 and 3 at 3.22 Å) [3 more La at 3.53 Å]"}, "shortest_distances_of_other_pairs_Å": {"Si–Si": 3.86, "Ni–Ni": 3.87}, "lowest_mixture_of_other_formulas": [{"formula": "La3Ni3Si2", "space_group": "Pnma", "share_of_atoms": 0.381, "formation_energy_eV_per_atom": -0.661, "structure_is_from": "Alexandria"}, {"formula": "La2Ni3Si2", "space_group": "P2_1/c", "share_of_atoms": 0.333, "formation_energy_eV_per_atom": -0.709}, {"formula": "La2NiSi3", "space_group": "P6/mmm", "share_of_atoms": 0.286, "formation_energy_eV_per_atom": -0.876, "structure_is_by_analogy": true}], "energy_above_that_mixture_meV_per_atom": -22}, "measured": ["Measured on LaNiSi (I41md): Sommerfeld coefficient 2.96 mJ/(K² mol of atoms) (from the normal-state heat capacity, on a polycrystal).", "Measured on LaNiSi (I41md): band gap 0 eV (a metal, no gap)."], "structure": {"cell": {"a": 6.226}, "sites": [["La", "4a", 0.1175, 0.1175, 0.1175], ["Ni", "4a", 0.8386, 0.8386, 0.8386], ["Si", "4a", 0.4098, 0.4098, 0.4098]], "relaxed_in": "r²SCAN", "before_relaxation": {"source": "a calculated one from the Alexandria database", "space_group": "P2_13", "cell": {"a": 6.247}, "sites": [["La", "4a", 0.121, 0.121, 0.121], ["Ni", "4a", 0.8387, 0.8387, 0.8387], ["Si", "4a", 0.4126, 0.4126, 0.4126]]}}, "notes_on_the_results": {"notes": ["Another structure of this formula, one from the Materials Project in space group I4_1md, lies 26 meV per atom above the crystal.", "The relaxed crystal is itself among the listed phases, one from Alexandria.", "No lower state came from starting with parallel or opposed spins."]}, "run_times": {"relaxation_and_ground_state": ["The learned potential PET-OMat, first guess at the structure, which DFT may not use (12 atoms): 12 s on 4 vCPUs (AMD EPYC).", "r²SCAN single point, 7 runs (12 atoms): from 14 s (128 k-points, light settings) to 37 s (128 k-points, spin-polarised, light settings) on 4 vCPUs (Intel Xeon), summing to 3.0 min.", "r²SCAN single point, 9 runs (spin-polarised, light settings): from 9 s (12 atoms, 128 k-points) to 44 s (24 atoms, 64 k-points) on 16 vCPUs, summing to 3.2 min.", "r²SCAN relaxation (12 atoms, 250 k-points, 5 steps): 6 s on 16 vCPUs (AMD EPYC).", "r²SCAN single point with band energies (12 atoms, 250 k-points, bands at 60 k-points): 7 s on 16 vCPUs (AMD EPYC).", "Together these used 68 vCPU-minutes."]}}